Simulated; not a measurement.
{"formula": "La3PSe6", "space_group": "Cmc2_1", "property": "orbital make-up of the electronic states", "method": {"name": "r²SCAN+rVV10, with Löwdin's projections of the states", "program": "our DFT code", "known_error": "In our tests on 61 crystals, our DFT code and VASP agreed within 0.05 eV on a centre and 1 point on a share nine times in ten, but another choice of orbitals often changes a share by 10 to 60% of itself, and typically moves a centre by 0.1 eV, or by 0.3 for an early metal's d and 0.7 for a metal's p."}, "notes": ["Our DFT code projects the states on free atoms' orbitals, made orthogonal by Löwdin's method, and our own script averages over energy, so counts and shares are approximate.", "A shell's centre is the mean energy of the middle 80% of its filled states, over all its element's atoms, and its marks are the means around their 10% and 90% points. Its count includes its share of the bonds, so a formally empty shell has one too.", "Energies are from the valence-band top, and states are counted down to −12 eV, or −17 for La 5d, P 3p and Se 4p. A shell may have gaps between its marks, so its centre is a mean and needn't be a level. Weight in a distant band can pull a mark far out, and the centre too.", "The shares of the highest filled and the lowest empty state are means over any states that are degenerate with them. Those within 0.3 eV can differ, since a flatter band nearby can outweigh that state.", "The rest of the states lies in shells that aren't named, such as most elements' outer s, or in no orbital, as between the atoms. Most metals' empty p shells aren't projected on, so their neighbours' counts and shares take in part of that weight.", "The d shell of La is wide enough to take in part of the neighbours' states, so its weight in the filled states can be too high.", "The f shell of La is empty in the free atom, so its count is mixed in from other states, and its weight in the filled states depends much on the projection.", "r²SCAN puts the empty f levels of La too low, so their share of the lowest empty states can be too high.", "These states are calculated without spin–orbit coupling, which would split Se 4p.", "The remaining notes are on the crystal's structure and ground state.", "The gap in r²SCAN+rVV10 is typically 20 to 30% too narrow, by our tests."], "structure": {"cell": {"a": 11.411, "b": 14.042, "c": 7.535}, "sites": [["La", "4a", 0, 0.1045, 0], ["La", "8b", 0.1868, 0.3999, 0.0688], ["P", "4a", 0, 0.3186, 0.6541], ["Se", "4a", 0, 0.2813, 0.2193], ["Se", "4a", 0, 0.4698, 0.794], ["Se", "8b", 0.161, 0.0228, 0.2853], ["Se", "8b", 0.1595, 0.2454, 0.7796]], "relaxed_in": "r²SCAN+rVV10", "starting_structure": "a calculated one from the Alexandria database"}, "values": {"filled_shells": {"La 5d": {"electrons_per_atom": 1.8, "centre_eV": null, "lower_mark_eV": null, "upper_mark_eV": -1.0}, "La 4f": {"electrons_per_atom": 0.2, "centre_eV": -1.28, "lower_mark_eV": -3.5, "upper_mark_eV": -0.4}, "P 3p": {"electrons_per_atom": 2.9, "centre_eV": null, "lower_mark_eV": null, "upper_mark_eV": -1.2}, "Se 4p": {"electrons_per_atom": 4.6, "centre_eV": -2.12, "lower_mark_eV": -4.7, "upper_mark_eV": -0.7}}, "shares_within_0.3_eV_of_the_valence_band_top_percent": {"Se 4p": 68, "P 3p": 9, "La 5d": 8, "La 4f": 4, "the rest": 12}, "shares_within_0.3_eV_of_the_conduction_band_bottom_percent": {"La 5d": 32, "P 3p": 24, "Se 4p": 22, "La 4f": 9, "the rest": 14}, "shares_of_the_highest_filled_state_percent": {"Se 4p": 68, "P 3p": 12, "La 5d": 5, "La 4f": 4, "the rest": 11}, "shares_of_the_lowest_empty_state_percent": {"P 3p": 32, "Se 4p": 25, "La 5d": 21, "La 4f": 6, "the rest": 17}}, "ground_state": {"method": "r²SCAN+rVV10", "program": "our DFT code", "energy_above_hull_meV_per_atom": 133, "magnetic_order": "none"}, "notes_on_the_results": {"notes": ["Part of La 5d lies far down, among the s bands, which pull its lower mark down to −11.1 eV, and can pull its centre too, which comes out at −3.06 eV, so neither is given as a value.", "Part of P 3p lies far down, among the s bands, which pull its lower mark down to −11.2 eV, and can pull its centre too, which comes out at −4.51 eV, so neither is given as a value."]}, "run_times": {"this_property": ["Our DFT code, r²SCAN+rVV10 single point with density of states (20 atoms, 36 k-points, 392-point k-mesh for the density of states): 1.7 min on 16 vCPUs (AMD EPYC)."]}}